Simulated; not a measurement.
{"formula": "C16H9BCl4F2N2O", "space_group": "P-1", "property": "Bader charges", "method": {"name": "r²SCAN+rVV10, with Bader's analysis of the density", "program": "our DFT code", "known_error": "In our tests on over 100 crystals, our DFT code's and VASP's mean charges of an element differed by 0.01 e in the median, and by about 0.3 e at most, in perchlorates, where our DFT code's match a calculation with all the electrons."}, "notes": ["Sites are numbered by element in the order of the structure's list, and are given only where an element's atoms differ by 0.05 e or more.", "A Bader charge is not an oxidation state: in a salt it's usually smaller, and in an alloy it also counts how the atoms share the space.", "Our own script averages the atoms' charges, and gives any maximum of the density on a bond between two like atoms of a non-metal or metalloid to those atoms."], "caution": "The crystal's structure or ground state is in some doubt; see the notes after the results.", "values": {"mean_charges_e": {"C": 0.21, "H": 0.08, "B": 2.43, "O": -1.15, "N": -1.5, "Cl": -0.18, "F": -0.86}, "charges_of_unlike_sites_e": {"C1": 0.44, "C2": -0.02, "C3": -0.02, "C4": 0.55, "C5": 0.04, "C6": 0.12, "C7": 0.0, "C8": 0.41, "C9": 0.68, "C10": 0.04, "C11": 0.41, "C12": -0.01, "C13": 0.01, "C14": -0.03, "C15": 0.68, "C16": 0.11, "H1": 0.06, "H2": 0.05, "H3": 0.04, "H4": 0.09, "H5": 0.04, "H6": 0.14, "H7": 0.11, "H8": 0.09, "H9": 0.11, "Cl1": -0.21, "Cl2": -0.14, "Cl3": -0.14, "Cl4": -0.21}, "mean_basin_volumes_Å3": {"C": 9.6, "H": 6.3, "B": 1.2, "O": 15.4, "N": 11.9, "Cl": 29.4, "F": 16.0}}, "structure": {"cell": {"a": 7.464, "b": 10.969, "c": 11.058, "alpha": 73.46, "beta": 76.34, "gamma": 86.03}, "sites": [["C", "2i", 0.0682, 0.1972, 0.0121], ["C", "2i", 0.0995, 0.0126, 0.2404], ["C", "2i", 0.1202, 0.9181, 0.35], ["C", "2i", 0.1981, 0.0046, 0.1184], ["C", "2i", 0.2137, 0.528, 0.3678], ["C", "2i", 0.2204, 0.3979, 0.4205], ["C", "2i", 0.2344, 0.8125, 0.3416], ["C", "2i", 0.2419, 0.5838, 0.4619], ["C", "2i", 0.2479, 0.3765, 0.5466], ["C", "2i", 0.2515, 0.7123, 0.4575], ["C", "2i", 0.2819, 0.7441, 0.5656], ["C", "2i", 0.3155, 0.9007, 0.1089], ["C", "2i", 0.3247, 0.8628, 0.5766], ["C", "2i", 0.3319, 0.8058, 0.2182], ["C", "2i", 0.3302, 0.7105, 0.7616], ["C", "2i", 0.3547, 0.8412, 0.6999], ["H", "2i", 0.0057, 0.0906, 0.2505], ["H", "2i", 0.0393, 0.9226, 0.4439], ["H", "2i", 0.0735, 0.8364, 0.9469], ["H", "2i", 0.0816, 0.2554, 0.913], ["H", "2i", 0.1072, 0.2534, 0.0693], ["H", "2i", 0.1911, 0.5765, 0.2733], ["H", "2i", 0.3378, 0.9519, 0.5018], ["H", "2i", 0.3945, 0.8968, 0.0146], ["H", "2i", 0.4272, 0.7282, 0.2095], ["B", "2i", 0.252, 0.5073, 0.7078], ["O", "2i", 0.1906, 0.0918, 0.0062], ["N", "2i", 0.2613, 0.4878, 0.5718], ["N", "2i", 0.2878, 0.6519, 0.6805], ["Cl", "2i", 0.201, 0.2811, 0.3501], ["Cl", "2i", 0.2585, 0.234, 0.6546], ["Cl", "2i", 0.3524, 0.6344, 0.9134], ["Cl", "2i", 0.4214, 0.9484, 0.7654], ["F", "2i", 0.0782, 0.4753, 0.7867], ["F", "2i", 0.3861, 0.4362, 0.7638]], "relaxed_in": "r²SCAN+rVV10", "starting_structure": "a measured one from the Crystallography Open Database"}, "ground_state": {"method": "r²SCAN+rVV10", "program": "our DFT code", "energy_above_hull_meV_per_atom": 298, "magnetic_order": "none"}, "notes_on_the_results": {"notes": ["The basins leave out 5% of the cell, where the density is under 0.001 electrons per bohr³.", "The remaining notes are on the crystal's structure and ground state.", "In our tests on crystals of molecules, so narrow a gap in r²SCAN+rVV10 was typically 25 to 40% narrower than HSE06's, which may itself be too narrow."]}, "run_times": {"this_property": ["Our DFT code, r²SCAN+rVV10 single point with Bader charges (70 atoms, 60 k-points): 82 s on 16 vCPUs (Intel Xeon)."]}}